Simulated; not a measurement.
{"formula": "C22H32NiO4P2S4", "space_group": "P-1", "property": "band gap", "method": {"name": "HSE06, without phonons or spin–orbit coupling, but for the values that name the coupling", "program": "dft", "known_error": ""}, "notes": ["If this gap lies between the filled and the empty d levels of Ni, HSE06 may overstate it, since in pyrite it sets such levels over 1 eV farther apart than GW does (Zhang and Jiang, 2021, Front. Chem. 9, 747972).", "Coordinates of k are in the reciprocal axes of the conventional cell."], "structure": {"cell": {"a": 7.776, "b": 8.308, "c": 11.043, "alpha": 111.63, "beta": 100.78, "gamma": 92.73}, "sites": [["Ni", "1a", 0, 0, 0], ["H", "2i", 0.1034, 0.4675, 0.8375], ["H", "2i", 0.0872, 0.4346, 0.3174], ["H", "2i", 0.1191, 0.0644, 0.3997], ["H", "2i", 0.1515, 0.4396, 0.5231], ["H", "2i", 0.2284, 0.71, 0.0371], ["H", "2i", 0.3146, 0.9654, 0.5561], ["H", "2i", 0.3364, 0.3876, 0.4489], ["H", "2i", 0.3505, 0.5649, 0.749], ["H", "2i", 0.3077, 0.0355, 0.1571], ["H", "2i", 0.3465, 0.6677, 0.1726], ["H", "2i", 0.3794, 0.3449, 0.6643], ["H", "2i", 0.4162, 0.9994, 0.2988], ["H", "2i", 0.3963, 0.5714, 1.0128], ["H", "2i", 0.469, 0.8744, 0.7675], ["H", "2i", 0.4881, 0.1399, 0.975], ["H", "2i", 0.4629, 0.4847, 0.3215], ["C", "2i", 0.0086, 0.1943, 0.7276], ["C", "2i", -0.0145, 0.6286, 0.2498], ["C", "2i", 0.0942, 0.5725, 0.3369], ["C", "2i", 0.1127, 0.9267, 0.3822], ["C", "2i", 0.2118, 0.6949, 0.4486], ["C", "2i", 0.2226, 0.8721, 0.4694], ["C", "2i", 0.2925, 0.4773, 0.5351], ["C", "2i", 0.3582, 0.6887, 0.0823], ["C", "2i", 0.3965, 0.476, 0.6642], ["C", "2i", 0.434, 0.0128, 0.207], ["C", "2i", 0.5114, 0.1525, 0.8839], ["P", "2i", 0.1583, 0.1317, 0.8412], ["O", "2i", 0.3186, 0.6526, 0.5404], ["O", "2i", 0.3419, 0.1818, 0.8127], ["S", "2i", 0.1062, 0.8813, 0.8179], ["S", "2i", 0.1421, 0.2564, 0.0323]], "relaxed_in": "r²SCAN+rVV10", "starting_structure": "a measured one from the Crystallography Open Database"}, "values": {"band_gap_eV": 3.55, "gap_type": "direct", "valence_top_at": "zone-boundary point k = (0.5, 0, −0.5)", "conduction_bottom_at": "zone-boundary point k = (0.5, 0, −0.5)", "least_direct_gap_eV": 3.55, "band_gap_with_spin_orbit_eV": 3.52}, "ground_state": {"method": "r²SCAN+rVV10", "program": "dft", "energy_above_hull_meV_per_atom": 132, "band_gap_eV": 1.74, "magnetic_order": "none"}, "notes_on_the_results": {"notes": ["The gap with spin–orbit coupling is HSE06's, less the 0.03 eV that the coupling takes from the gap in r²SCAN on this structure.", "The remaining notes are on the crystal's structure and ground state.", "Its volume ends 7% smaller than in the measured structure from which it began. The calculation leaves out thermal and zero-point expansion."]}, "run_times": {"this_property": ["HSE06 single point with band energies (65 atoms, 18 k-points, bands at 6 k-points): 79 s on 32 vCPUs (Intel Xeon).", "r²SCAN single point, 2 runs (65 atoms): 15 s (72 k-points) and 16 s (18 k-points) on 16 vCPUs.", "r²SCAN single point with band energies, 2 runs (65 atoms, 18 k-points): 15 s (bands at 52 k-points) and 24 s (bands at 80 k-points) on 16 vCPUs (AMD EPYC).", "r²SCAN+SOC single point with band energies (65 atoms, 18 k-points, with a search for the band edges over many further k-points): 28 s on 16 vCPUs (Intel Xeon).", "Together these used 68 vCPU-minutes.", "Of these, the runs added for a study of the band edges with spin–orbit coupling (methods run: r²SCAN, r²SCAN+SOC) used 26 vCPU-minutes.", "A calculation may also rest on runs that weren't added for it."]}}